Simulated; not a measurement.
{"formula": "Na3Sc2InSe6", "space_group": "C2/m", "property": "band gap", "method": {"name": "HSE06, without phonons or spin–orbit coupling, but for the values that name the coupling", "program": "dft", "known_error": "In our tests on 150 semiconductors to which it gave 1 to 4 eV, HSE06 missed the measured gap by 0.3 eV on average, and was up to about 1 eV too narrow in ionic ones."}, "notes": ["HSE06's band edges were sought on its k-mesh, at points where the ground state's bands lie at or near their edges, and where its own levels pointed to a narrower gap. So a place that symmetry doesn't fix is usually taken from those bands, and is only rough.", "The change that spin–orbit coupling makes to the gap is from HSE06 made self-consistent with it.", "In our tests on 16 gaps under 4 eV, HSE06 with the coupling was 0.2 eV narrower than measured on average, and it can be 1 eV narrower in an ionic crystal.", "Coordinates of k are in the reciprocal axes of the conventional cell."], "structure": {"cell": {"a": 6.85, "b": 11.864, "c": 7.276, "beta": 108.28}, "sites": [["Na", "2a", 0, 0, 0], ["Na", "4g", 0, 0.3354, 0], ["Sc", "4h", 0, 0.167, 0.5], ["In", "2d", 0, 0.5, 0.5], ["Se", "4i", 0.2362, 0, 0.7207], ["Se", "8j", 0.2424, 0.3314, 0.7211]], "relaxed_in": "r²SCAN", "starting_structure": "a calculated one from the Alexandria database"}, "values": {"band_gap_eV": 2.02, "gap_type": "indirect", "valence_top_at": "Γ", "conduction_bottom_at": "near k = (0.33, 1, −0.35)", "least_direct_gap_eV": 2.39, "least_direct_gap_at": "Γ", "band_gap_with_spin_orbit_eV": 1.86, "least_direct_gap_with_spin_orbit_eV": 2.23}, "ground_state": {"method": "r²SCAN", "program": "dft", "energy_above_hull_meV_per_atom": 16, "band_gap_eV": 1.51, "magnetic_order": "none"}, "run_times": {"this_property": ["HSE06 single point with band energies, 2 runs (12 atoms): 27 s (18 k-points, bands at 8 k-points) and 39 s (36 k-points, bands at 7 k-points) on 16 vCPUs (Intel Xeon).", "r²SCAN+SOC single point with band energies (12 atoms, 3×3×3 k-mesh, with a search for the band edges over many further k-points): 18 s on 16 vCPUs (Intel Xeon).", "HSE06+SOC single point with band energies (12 atoms, 18 k-points, bands at 1 k-point): 64 s on 32 vCPUs (Intel Xeon).", "Together these used 57 vCPU-minutes."]}}